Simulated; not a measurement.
{"formula": "CsFeBr4", "space_group": "Pnma", "property": "magnetocrystalline anisotropy and orbital moments", "method": {"name": "r²SCAN with spin–orbit coupling, in the projected form, by second variation, without the spins' canting", "program": "dft", "known_error": "On insulators with first-row d³ or high-spin d⁵ ions in our tests, it missed the measured anisotropy by up to 0.35 meV per magnetic atom. On eight of those in the DFT code, second variation missed by up to 0.13 meV, which was half of that crystal's measured value, and gave the wrong sign for one with a tiny anisotropy. r²SCAN has no unique form for spins that can tilt. On 60 random magnets with small cells, in the DFT code but with older PAW data and coarser k-meshes, the spin–orbit part in its multicollinear form, which we trust less, differed from the projected form's by a median of 21%, and had the other sign for 6."}, "notes": ["These values belong to the calculated collinear order, which may well not be the real one, and another order would have others.", "In the calculated order, spins are opposed in all of the Fe–Fe pairs at 5.56 Å and in none at 6.15 Å. The real crystal's pattern can be another.", "The anisotropy is for 0 K, and includes the dipolar energy. We haven't tested the orbital moments against measurements.", "An element's sites are numbered as they come in the structure.", "The remaining notes are on the crystal's structure and ground state.", "A real form can lie above another if it is made at high pressure or temperature. DFT can also misrank two forms, as r²SCAN puts rutile above anatase, and hcp Co above bcc.", "In our tests on five chlorides and bromides, the gap in r²SCAN with a U was up to 1.5 eV too narrow.", "r²SCAN+U+rVV10 can choose the wrong magnetic order, or give one to a crystal that really has none."], "values": {"anisotropy_constant_MJ_per_m3": 0.059, "anisotropy_energy_meV_per_magnetic_atom": 0.081, "easy_axis": "b", "hard_axis": "a", "direction_is_clear_of_the_known_error": false, "orbital_moments_μB": {"spins along b": {"Fe": 0.065, "Br1": 0.016, "Br2": 0.015, "Br3": 0.012}, "spins along c": {"Fe": 0.063, "Br1": 0.014, "Br2": 0.015, "Br3": 0.014}}}, "structure": {"cell": {"a": 12.092, "b": 7.429, "c": 9.785}, "sites": [["Cs", "4c", 0.1803, 0.25, 0.1784], ["Fe", "4c", 0.0726, 0.25, 0.6918], ["Br", "4c", 0.2345, 0.25, 0.5592], ["Br", "4c", 0.4089, 0.25, 0.9361], ["Br", "8d", 0.0815, -0.002, 0.8369]], "relaxed_in": "r²SCAN+U+rVV10 (U = 2.5 eV on Fe)", "starting_structure": "a measured one from the Crystallography Open Database"}, "ground_state": {"method": "r²SCAN+U+rVV10", "program": "dft", "energy_above_hull_meV_per_atom": 11, "magnetic_order": "antiferromagnetic"}, "notes_on_the_results": {"notes": ["Spin–orbit coupling is added to the collinear state by second variation. In r²SCAN the spin moments within atomic spheres are Fe ±3.78, Br1 ±0.14, Br2 ±0.15, Br3 ±0.14 μB. This calculation leaves out the U, so its moments and gap differ from the ground state's. Without spin–orbit coupling, and on a rough k-mesh, the gap is about 1.8 eV.", "The easiest direction comes out as b. Spins along c cost 0.081 meV per magnetic atom more, and along a, the hardest, 0.185. The barrier between the first two is K = 0.059 MJ/m³. In our tests on insulators semilocal functionals have missed by as much as this K, so which direction is easiest is in some doubt.", "In meV per magnetic atom, the energy along c less that along b is made of +0.071 from spin–orbit coupling in second variation and +0.010 from the dipolar fields between the atoms (without a sample's shape). Half the change in each element's spin–orbit energy is Cs +0.009, Fe +0.046, Br +0.015. That splits what two elements cause together equally between them, and would add up to the first part if second order were exact.", "Orbital moments are means over a site's atoms, projected on orthogonalised (Löwdin) atomic orbitals, in second variation, and positive where parallel to the atom's spin.", "The dipolar part is summed over the spin density of the run without spin–orbit coupling. It leaves out each atom's field on itself, taking an atom to be all the points that lie nearest to it. With touching spheres as the atoms, it would be +0.011 meV per magnetic atom, in place of +0.010.", "In its projected form, r²SCAN sees the spin density only along the direction that is being tested, so a tilt of the spins away from that direction has no exchange field. Symmetry lets the spins cant when they lie along some of these directions. The projected form leaves out the energy of that canting, which can exceed the whole anisotropy, and reverse its sign. Second variation in the multicollinear form, which includes canting but can also give an ion a false anisotropy, above all one of spin ½, would make the whole energy along c less that along b +0.085 meV per magnetic atom, in place of +0.081.", "The finest k-mesh has 96 points, with a smearing of 0.05 eV. The directions are compared by their free energies at that smearing. The PAW data and the cutoff, of 561 eV, are the defaults of the DFT code.", "The remaining notes are on the crystal's structure and ground state.", "Another structure of this formula, one built by analogy with a form of CsFeI₄, in space group P2_1/c, lies 10 meV per atom below the crystal."]}, "run_times": {"this_property": ["r²SCAN single point (24 atoms, 12 k-points, spin-polarised): 18 s on 8 vCPUs (Intel Xeon).", "NumPy and SciPy, dipolar sum over the spin density: 20 s on 8 vCPUs (Intel Xeon).", "r²SCAN single point with force-theorem magnetic anisotropy, continued from the converged state, 3 runs (24 atoms, 12 k-points, spin-polarised): from 98 s to 8.8 min (96-point k-mesh for the non-self-consistent bands) on 8 vCPUs (Intel Xeon), summing to 14 min.", "Together these used 1.9 vCPU-hours."]}}